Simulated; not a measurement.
{"formula": "Zr2Cr4Ga3N3", "space_group": "C2/c", "property": "relaxed structure and formation energy", "method": {"name": "r²SCAN", "program": "dft", "known_error": "On magnetic metals in our tests, it missed measured formation enthalpies by 0.08 eV per atom and volumes by 2% on average. Its competing phases and elements may have used any of our builds. Put on one zero, their energies agreed within 0.13 meV per atom in nine of ten, but about one magnetic run in fifty ended in another state."}, "notes": ["A learned potential took the relaxation's first steps, and DFT finished it. No distortion of lower symmetry was looked for, except any that an order of spins or orbitals brings, so the crystal may be unstable against one.", "The hull is built from a list of measured and predicted phases of these elements, in the same method. Most of those were relaxed by a learned potential and then loosely by DFT, which in a few left the potential's cell as it was.", "In our tests the cohesive energies of 22 transition metals missed by 0.4 eV per atom on average, and a compound carries its elements' errors in proportion.", "The states at the Fermi level are averaged over about 0.1 eV.", "A label such as Cr1 counts that element's sites, in the structure's order.", "Our list of phases has no other structure of this formula, so none was compared.", "r²SCAN can give a metal moments that are too large, or that the real one lacks, and can choose the wrong order."], "caution": "Some of these results are doubtful; see the notes after them.", "values": {"formation_energy_eV_per_atom": -0.768, "energy_above_hull_meV_per_atom": 90, "cohesive_energy_eV_per_atom": 4.79, "band_gap_eV": 0.0, "states_at_fermi_level_per_eV_per_atom": 0.58, "unenhanced_sommerfeld_coefficient_mJ_per_K2_per_mol_of_atoms": 1.37, "density_g_per_cm3": 7.13, "volume_Å3_per_atom": 12.45, "magnetic_order": "antiferromagnetic", "kind_of_order_is_decided_in_this_method": true, "net_moment_μB_per_formula_unit": 0.0, "dimensions_of_bonding": 3, "is_polar": false, "nearest_neighbours_Å": {"Cr–N": 1.99, "Zr–N": 2.28, "Ga–Ga": 2.59}, "neighbours": {"Zr": "3 N (2 at 2.28 and 1 at 2.29 Å), 6 Ga at 3.00 to 3.21 Å, 8 Cr (1 at 3.02, 4 at 3.03 and 3 at 3.04 Å) and 2 Zr at 3.43 and 3.47 Å", "Cr1 and Cr2": "3 N at 1.99 to 2.01 Å, 5 Cr (2 at 2.63 to 2.65 and 3 at 2.98 to 3.00 Å), 3 Ga at 2.67 to 2.68 Å and 4 Zr at 3.02 to 3.04 Å", "Ga1 and Ga2": "4 Ga at 2.59 to 2.60 Å, 4 Cr at 2.67 to 2.68 Å and 4 Zr at 3.00 to 3.21 Å", "N1 and N2": "4 Cr at 1.99 to 2.01 Å and 2 Zr at 2.28 to 2.29 Å [NCr₄Zr₂ octahedron, angles 83 to 99°]"}, "lowest_mixture_of_other_formulas": [{"formula": "CrGa", "space_group": "P4/mmm", "share_of_atoms": 0.5, "formation_energy_eV_per_atom": -0.126, "structure_is_by_analogy": true}, {"formula": "ZrN", "space_group": "P6_3/mmc", "share_of_atoms": 0.333, "formation_energy_eV_per_atom": -1.953, "structure_is_from": "our own calculations"}, {"formula": "CrN", "space_group": "Fm-3m", "share_of_atoms": 0.167, "formation_energy_eV_per_atom": -0.862, "structure_is_from": "the Materials Project"}], "energy_above_that_mixture_meV_per_atom": 90}, "structure": {"cell": {"a": 8.956, "b": 5.182, "c": 13.219, "beta": 103.14}, "sites": [["Zr", "8f", 0.0445, 0.0835, 0.8832], ["Cr", "8f", 0.1086, 0.4168, 0.0777], ["Cr", "8f", 0.2247, 0.4155, 0.4223], ["Ga", "4e", 0, 0.4393, 0.25], ["Ga", "8f", 0.2386, 0.1554, 0.2493], ["N", "4c", 0.25, 0.25, 0], ["N", "8f", 0.0826, 0.2483, 0.5]], "relaxed_in": "r²SCAN", "before_relaxation": {"source": "a calculated one from the Open Quantum Materials Database", "space_group": "C2/c", "cell": {"a": 8.967, "b": 5.196, "c": 12.975, "beta": 103.64}, "sites": [["Zr", "8f", 0.0461, 0.0855, 0.8856], ["Cr", "8f", 0.1078, 0.4198, 0.0731], ["Cr", "8f", 0.224, 0.4135, 0.427], ["Ga", "4e", 0, 0.4329, 0.25], ["Ga", "8f", 0.2408, 0.1551, 0.2497], ["N", "4c", 0.25, 0.25, 0], ["N", "8f", 0.0831, 0.2499, 0.4999]]}}, "notes_on_the_results": {"notes": ["Through its 3 N, Zr shares edges with 1 Zr and 2 Cr, and corners with 1 Zr (Zr–N–Zr 180°) and 8 Cr. Through its 3 N, each Cr shares edges with 1 Zr and 2 Cr, and corners with 4 Zr and 5 Cr (Cr–N–Cr 97 to 180°). That count leaves out Ga.", "The formation energy is relative to ω-Zr (lower in r²SCAN than its usual form), antiferromagnetic bcc Cr, α-Ga and N₂ molecules.", "The ZrN in the mixture lies 16 meV per atom below a measured form, which is in space group Fm-3m (COD 1538058).", "Against the structure on which the magnetic orders were first compared, the lowest one's relaxation strains the crystal by up to 2.3% and shifts atoms by up to 0.08 Å."]}, "run_times": {"relaxation_and_ground_state": ["The learned potential PET-OMat, first guess at the structure, which DFT may not use (24 atoms): 8 s on 4 vCPUs (AMD EPYC).", "r²SCAN single point (24 atoms, 36 k-points, spin-polarised): 46 s on 4 vCPUs (AMD EPYC).", "r²SCAN single point, 55 runs: from 15 s to 1.8 min (both of those: 24 atoms, 120 k-points, spin-polarised, light settings) on 16 vCPUs, summing to 46 min.", "r²SCAN relaxation, with its SCF unconverged (24 atoms, 144 k-points, spin-polarised): 8.4 min on 16 vCPUs (Intel Xeon).", "r²SCAN relaxation (24 atoms, 144 k-points, spin-polarised, 12 steps): 30 min on 32 vCPUs (Intel Xeon).", "r²SCAN relaxation, 6 runs: from 31 s (24 atoms, 147 k-points, 7 steps) to 2.9 min (24 atoms, 147 k-points, spin-polarised, 7 steps) on 16 vCPUs, summing to 12 min.", "r²SCAN single point with band energies (24 atoms, 297 k-points, bands at 203 k-points, spin-polarised): 4.8 min on 16 vCPUs (Intel Xeon).", "Together these used 35 vCPU-hours."]}}